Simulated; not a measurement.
{"step": "BH2Cl* → BH2* + Cl*", "face": "Mo(110)", "about": "Part of a network of reactions for the thermal atomic layer deposition of Mo on itself. The slab was cut from the crystal at rev-vdW-DF2's lattice (a = 3.149 Å), and is 6.7 Å thick, with its lowest 50% of atoms held. In rev-vdW-DF2's tests of this slab with Cl, CO and an adatom, a finer k-mesh than the energies' moved an energy of adsorption by up to 0.03 eV (1.5%), a wider cell (where the site was the same) by 0.02 eV (0.8%), and more held layers by 0.02 eV (0.9%), where the percentages are of those energies' mean size. ", "method": "Plane-wave PAW DFT in our DFT code. rev-vdW-DF2 made the structures and vibrations, from starts that learned potentials proposed, and r²SCAN+rVV10, optB88-vdW and RPBE are single points on those structures. optB88-vdW is close kin to rev-vdW-DF2, so their agreement shows little, and RPBE has no dispersion, so it binds large fragments too weakly. A star marks what is adsorbed. Each fragment is alone in its cell on a clean face, where a film that grows is crowded and rough. Energies are electronic, with no zero-point energy unless they say so. The slab is Mo64, with its lowest 32 atoms held, in a cell of 1.12 nm² by 22.5 Å, with a dipole correction. Its k-mesh is 2×2 shifted for structures and 3×3 for energies, which are extrapolated from a Gaussian smearing of 0.2 eV. Each energy had a search for lower electronic states. rev-vdW-DF2's also tested for a magnet, and the other methods have spin only where it found one. Wavenumbers are with the slab held still, so by the reduced mass the stretch of a bond to one of its atoms is too low, by up to about half where that atom is much the lighter. Reactants and products are each at their lowest found, and apart, from runs that aren't among those timed here. Free molecules and solids were relaxed in rev-vdW-DF2 too, in cells and meshes of their own, and each method has one cutoff for them and the slab. Atoms count as bonded within 1.22 times the sum of their covalent radii plus 0.1 Å, and hollows of different stacking aren't told apart.", "search": "The learned potential PET-MAD began 18 scans and 40 guesses with the bonds half made, and refined the lowest, which it also tried at 24 other places. Another learned potential climbed from 32 copies of the lowest tops. DFT tried 2 of the lowest paths, and a lower one may exist. Moves between sites and conformers are taken to be faster than the step. One calculator jumped between all these structures, which is the likely cause of any warning on its trajectory's energy.", "known_errors": ["Against 15 barriers of small molecules on Ru, Rh, Ir and NiAl, derived from measurements (three are those of functionals that match molecular beams, one of them RPBE), the mean absolute error was 0.41 eV (46% of the mean size) in rev-vdW-DF2, 0.50 (55%) in r²SCAN+rVV10, 0.35 (39%) in optB88-vdW and 0.16 (18%) in RPBE. On average rev-vdW-DF2 put the 7 from the gas 0.56 eV (77%) too low, the 5 splittings on the surface 0.29 eV (31%) too low and the 3 recombinations 0.28 eV (22%) too high. In rev-vdW-DF2, 29 differences between them of over 0.2 eV (0.87 on average) were 58% off, and 86% had the right sign. So rev-vdW-DF2 missed our pass mark (0.2 eV and 25%, with differences under 50% off and 85% right in sign). RPBE met it. Trends between faces are barely tested. No measured case had a halogen, a precursor or a large ligand, or was on Mo or a silicide.", "A random 162 steps were searched again on PET-MAD alone, about three times as hard and from another seed. In rev-vdW-DF2 its top was over 0.1 eV lower (about 14% of a typical barrier) in 24, and that much higher in 11. Only 10 of the lower ones were converged saddles that lead to the products, and those were at most 0.5 eV lower.", "As a test of the program alone, VASP made r²SCAN+rVV10 single points on the same structures for 1099 steps of smaller fragments without spin. Its barriers differed from our DFT code's by a mean 0.004 eV (0.6% of their mean size), and by at most 0.03."], "outcome": "The top is a saddle that was converged on DFT's forces, with a negative curvature along its mode. DFT relaxations from its two sides gave the structures before and after it. Those could stop at 0.05 eV/Å, so either may be a shelf and no true minimum.", "top_above_the_reactants_eV": {"rev-vdW-DF2": 0.14, "r²SCAN+rVV10": 0.14, "optB88-vdW": 0.14, "RPBE": 0.21, "range": "0.07 eV, 44% of their mean size (0.00 eV without RPBE)"}, "top_above_the_free_molecule_eV": {"rev-vdW-DF2": -2.59, "r²SCAN+rVV10": -2.83, "optB88-vdW": -2.47, "RPBE": -1.77, "range": "1.06 eV, 44% of their mean size (0.36 eV without RPBE)", "signs": "agree"}, "reaction_energy_eV": {"rev-vdW-DF2": -0.92, "r²SCAN+rVV10": -1.05, "optB88-vdW": -0.92, "RPBE": -0.82, "range": "0.23 eV, 25% of their mean size (0.13 eV without RPBE)", "signs": "agree"}, "rates": {"about": "By transition-state theory, at kT/h over the highest in free energy of the top and the two sides, with no tunnelling, diffusion or count of equivalent paths. Where two fragments meet, a constant is per site, and is to be multiplied by both coverages. The adsorbate's atoms vibrate harmonically on a rigid slab, with imaginary modes and those under 50 cm⁻¹ raised to that, which understates the entropy of what is loosely bound.", "°C": [200, 300, 400], "forward": {"rev-vdW-DF2_zero_point_change_to_the_top_eV": -0.03, "rev-vdW-DF2_prefactor_over_the_top_at_300_°C_per_s": "6.2e+12", "log10_rate_constant_per_s": {"rev-vdW-DF2": [11.5, 11.8, 12.0], "r²SCAN+rVV10": [11.6, 11.8, 12.0], "optB88-vdW": [11.6, 11.9, 12.1], "RPBE": [10.9, 11.3, 11.5], "range": [0.7, 0.6, 0.6], "range_without_RPBE": [0.1, 0.1, 0.1]}}, "backward": {"rev-vdW-DF2_zero_point_change_to_the_top_eV": 0.02, "rev-vdW-DF2_prefactor_over_the_top_at_300_°C_per_s": "3.8e+12", "log10_rate_constant_per_s": {"rev-vdW-DF2": [1.0, 3.0, 4.4], "r²SCAN+rVV10": [-0.3, 1.9, 3.5], "optB88-vdW": [1.1, 3.1, 4.5], "RPBE": [1.3, 3.3, 4.7], "range": [1.6, 1.4, 1.2], "range_without_RPBE": [1.4, 1.2, 1.0]}}, "from_the_gas": {"about": "Of an ideal gas that is trapped at every collision, and then either leaves or takes this step, on 15 sites a nm².", "collisions_per_site_and_s_at_10_Pa": [12000.0, 11000.0, 9700.0], "log10_chance_per_collision": {"rev-vdW-DF2": [0.0, 0.0, 0.0], "r²SCAN+rVV10": [0.0, 0.0, 0.0], "optB88-vdW": [0.0, 0.0, 0.0], "RPBE": [0.0, 0.0, 0.0], "range": [0.0, 0.0, 0.0], "range_without_RPBE": [0.0, 0.0, 0.0]}}}, "in_rev-vdW-DF2": {"apart": {"BH2Cl*": "B to 3 Mo; H to 1 Mo (×2); Cl to 1 Mo", "BH2*": "B to 4 Mo; H to 1 Mo (×2)", "Cl*": "Cl to 3 Mo"}, "along_the_path": {"before": {"eV_against_the_top_on_the_structures_mesh": -0.11, "parting_B1–Cl4_Å": 1.88, "bonded": "B to 3 Mo; H to 1 Mo (×2); Cl to 1 Mo"}, "top": {"eV_against_the_top_on_the_structures_mesh": 0.0, "parting_B1–Cl4_Å": 2.02, "bonded": "B to 3 Mo; H to 1 Mo; Cl to 2 Mo"}, "after": {"eV_against_the_top_on_the_structures_mesh": -0.66, "parting_B1–Cl4_Å": 4.28, "bonded": "B to 3 Mo; H to 1 Mo; Cl to 3 Mo"}}, "at_the_top": {"bonds_to_the_slab_Å": {"B1–Mo(s)": [2.29, 2.38, 2.57], "H3–Mo(s)": [1.94], "Cl4–Mo(s)": [2.51, 2.71]}, "own_bonds_Å": {"B1–H2": 1.22, "B1–H3": 1.28, "B1–Cl4": 2.02}, "bader_charge_e": -0.82, "bader_charges_e": {"B1": 0.83, "H2": -0.54, "H3": -0.52, "Cl4": -0.59}, "work_function_eV": {"clean": 4.84, "with_it": 4.71}, "d_band_centre_of_the_bonded_atoms_when_clean_eV": -0.21, "largest_move_of_a_slab_atom_Å": 0.11, "wavenumbers_cm-1": "23 116 187 245 331 348 547 724 839 1262 1935 2431", "structure_Å": "B1 0.00 0.00 1.75; H2 -0.63 0.70 2.52; H3 -0.23 -1.25 1.93; Cl4 1.95 0.06 2.25; Mo(s) -1.17 1.19 0.06; Mo(s) -0.26 -1.45 0.00; Mo(s) 1.53 1.19 0.05; Mo(s) 2.56 -1.42 0.07"}}, "notes": ["No barrier was sought between the gas and its adsorbed state."], "doubts": ["Some of these results are doubtful; see the notes after them."], "notes_on_the_results": {"doubts": ["On a rigid slab the saddle has no imaginary mode, so its lowest one is left out of the rates."]}, "run_times": ["a search for a fragment's poses with the learned potential PET-MAD (68 atoms): 131 s on 16 vCPUs (AMD EPYC).", "a search for a step's saddles with the learned potential PET-MAD (68 atoms): 755 s on 16 vCPUs (AMD EPYC).", "rev-vdW-DF2 search for a saddle and its ends in our DFT code, with the learned potential PET-MAD choosing the steps (68 atoms): 1,216 s on 16 vCPUs (AMD EPYC).", "rev-vdW-DF2 relaxation of a slab in our DFT code (64 atoms): 29 s on 16 vCPUs (AMD EPYC).", "rev-vdW-DF2 single point on a slab in our DFT code, with a search for lower electronic states, 3 runs (64 to 68 atoms): 19 to 311 s each on 16 vCPUs (AMD EPYC).", "r²SCAN+rVV10 single point on a slab in our DFT code, with a search for lower electronic states, 2 runs (64 to 68 atoms): 123 to 162 s each on 16 vCPUs (AMD EPYC).", "optB88-vdW single point on a slab in our DFT code, with a search for lower electronic states, 2 runs (64 to 68 atoms): 37 to 47 s each on 16 vCPUs (AMD EPYC).", "RPBE single point on a slab in our DFT code, with a search for lower electronic states, 2 runs (64 to 68 atoms): 32 to 53 s each on 16 vCPUs (AMD EPYC).", "searches for saddles and their ends with a learned potential, and not DFT (68 atoms): 18 s on one shared H100.", "rev-vdW-DF2 force constants of an adsorbate by finite differences in our DFT code (68 atoms): 349 s on 16 vCPUs (AMD EPYC)."]}